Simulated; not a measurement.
{"formula": "Fe4Al13", "space_group": "C2/m", "property": "sound speeds, the Debye temperature, and rough estimates of the thermal conductivity", "method": {"name": "Christoffel's equation for sound, starting from the crystal as relaxed in r²SCAN", "program": "VASP 6.6.1", "in_general": "The elastic constants, from strained cells in the ground state's own method, give the speeds and the Debye temperature. Cahill's model gives the conductivity of a glass, and Slack's formula a rough one for the crystal, with no scattering calculated and the anharmonicity guessed from Poisson's ratio. In our test on 51 measured crystals, with r²SCAN's elastic constants, Slack's was typically off by a factor of 2.6, either way. The ground state's own program gives the stresses. Our own scripts fit the elastic constants to them, and apply the published formulas."}, "structure": {"cell": {"a": 15.308, "b": 7.995, "c": 12.31, "beta": 107.77}, "sites": [["Fe", "4i", 0.0966, 0, 0.5145], ["Fe", "4i", 0.098, 0, 0.8764], ["Fe", "4i", 0.4091, 0, 0.512], ["Fe", "4i", 0.4152, 0, 0.118], ["Fe", "8j", 0.1805, 0.2943, 0.2232], ["Al", "2a", 0, 0, 0], ["Al", "4h", 0, 0.2512, 0.5], ["Al", "4i", 0.0207, 0, 0.671], ["Al", "4i", 0.1742, 0, 0.2185], ["Al", "4i", 0.1944, 0, 0.7286], ["Al", "4i", 0.2599, 0, 0.5442], ["Al", "4i", 0.263, 0, 0.9635], ["Al", "4i", 0.4149, 0, 0.7135], ["Al", "4i", 0.4259, 0, 0.9201], ["Al", "4i", 0.4339, 0, 0.3266], ["Al", "8j", 0.0071, 0.2343, 0.1689], ["Al", "8j", 0.1317, 0.2135, 0.3907], ["Al", "8j", 0.1376, 0.2187, 0.0224], ["Al", "8j", 0.1779, 0.2793, 0.8352], ["Al", "8j", 0.1855, 0.2828, 0.6112]], "relaxed_in": "r²SCAN", "starting_structure": "a calculated one from the Materials Project"}, "values": {"longitudinal_sound_speed_of_a_polycrystal_in_km/s": null, "shear_sound_speed_of_a_polycrystal_in_km/s": null, "Debye_mean_of_the_sound_speeds_in_km/s": null, "highest_sound_speed_in_any_direction_in_km/s": null, "lowest_sound_speed_in_any_direction_in_km/s": null, "acoustic_impedance_of_a_polycrystal_in_MRayl": null, "Debye_temperature_from_the_elastic_constants_in_K": null, "least_lattice_thermal_conductivity_at_300_K_by_Cahill's_model_in_W/(m_K)": null, "lattice_thermal_conductivity_at_300_K_by_Slack's_formula_in_W/(m_K)": null}, "notes_on_the_results": {"notes": ["Sound, from the elastic constants by VASP's r²SCAN: not settled, since a strained cell's calculation failed."]}, "run_times": {"this_calculation": ["The learned potential PET-OMat, finite-difference Hessian to precondition DFT's relaxation (51 atoms): 18 s on 4 vCPUs (AMD EPYC).", "VASP, r²SCAN relaxation in a fixed cell for the elastic constants, unfinished (51 atoms, 144 k-points, spin-polarised): 5.0 h on 32 vCPUs (AMD EPYC).", "Together these used 160 vCPU-hours."]}}